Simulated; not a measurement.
{"formula": "Y4CuAu3", "space_group": "Pmm2", "property": "optical response and colour of a metal", "method": {"name": "r²SCAN", "program": "dft", "known_error": "In our tests on 21 metals, its reflectance near 633 nm missed the measured one by 4 percentage points in the median, but by 19 to 28 in copper, TiN and AuAl₂, and in an earlier test by 38 in VN."}, "notes": ["The spectrum is that of independent particles, without local fields or spin–orbit coupling. The free electrons' damping isn't calculated, but taken as 0.1 eV. The transitions between bands are smeared by 0.1 eV, and their lifetimes, which would smooth peaks and dips, are left out.", "A reflectance is a flat surface's at normal incidence, and the colour is that of its mirror reflection in daylight. They and ε are means over polarisations. The film is free-standing and has that mean ε, and the sunlight is AM1.5G. The sphere is far smaller than the wavelength, and a value for a range is a mean over photon energy.", "r²SCAN puts the filled d bands of Au too high, so any transitions from them begin too low, in a true metal by some tenths of an eV.", "The lowest plasmon is taken as the first energy at which ε₁ rises through zero with an ε₂ under 2, or under 5 if that zero is sharp. The strongest peak of energy loss can lie far higher. Over 8 eV ε₁ often grazes zero, so the plasmon can be many eV wide, and another zero could have counted. Its energy hasn't been tested against measurement."], "structure": {"cell": {"a": 3.737, "b": 4.603, "c": 10.835}, "sites": [["Y", "1a", 0, 0, 0], ["Y", "1b", 0, 0.5, 0.2827], ["Y", "1c", 0.5, 0, 0.508], ["Y", "1d", 0.5, 0.5, 0.7793], ["Cu", "1a", 0, 0, 0.7217], ["Au", "1b", 0, 0.5, 0.5647], ["Au", "1c", 0.5, 0, 0.2306], ["Au", "1d", 0.5, 0.5, 0.0549]], "relaxed_in": "r²SCAN", "starting_structure": "a calculated one from the Alexandria database"}, "values": {"unscreened_plasma_energy_of_free_electrons_eV": 3.57, "least_unscreened_plasma_energy_over_polarisations_eV": 3.04, "polarisation_of_plasmon_and_onset": "along a", "lowest_plasmon_eV": 12.51, "interband_onset_eV": null, "reflectance_percent": {"450 nm": 43, "550 nm": 61, "633 nm": 63, "650 nm": 64}, "permittivity_at_633_nm": {"ε1": -9.1, "ε2": 13}, "interband_ε2": {"0.5 eV": 78, "0.75 eV": 52, "1 eV": 40, "1.25 eV": 33, "1.5 eV": 20, "2 eV": 12, "3 eV": 5.6, "5 eV": 5.5}, "plasmonic_quality_−ε1/ε2_at_633_nm": 0.72, "colour_CIELAB": {"L*": 82, "a*": -4, "b*": 16, "C*": 16}, "sunlight_absorbed_by_an_opaque_piece_percent": 37, "daylight_through_a_10_nm_film_percent": 39, "width_of_hyperbolic_range_eV": 0.0, "absorption_of_a_small_sphere_in_water_um2_per_um3": {"400 to 700 nm": 30, "700 to 1350 nm": 5.3}, "mean_interband_ε2_from_800_to_2500_nm": 42}, "ground_state": {"method": "r²SCAN", "program": "dft", "energy_above_hull_meV_per_atom": 5, "magnetic_order": "none"}, "notes_on_the_results": {"notes": ["The free electrons' plasma energy is 3.57 eV (4.0 along a, 3.6 along b and 3.0 along c). The plasmon is given for light polarised along a, where the crystal conducts best. That polarisation's ε₁ first rises through zero at 3.60 eV, but with an ε₂ of 3.8 that is too damped to count as a plasmon. With such a loss a zero counts only if its width is under a fifth of its energy, and this one's width is 1.03 eV. The lowest zero that is sharp, or has little loss, is the plasmon at 12.51 eV.", "For light polarised along a, the ε₂ of the transitions between bands is already over 1 at 0.3 eV, the lowest energy that is looked at, so no onset is given. A clear window, in which it stays under 1 just above the plasmon, is looked for only where the plasmon lies under 5 eV.", "At 633 nm, by axis, ε is −11 + 12i along a, −3.4 + 10i along b and −13 + 16i along c. Depending on the polarisation, it reflects 68% along a, 51% along b and 69% along c, a contrast of 19 points by the unrounded values.", "Between 0.5 and 5 eV, a small sphere of it in water absorbs with its most prominent peak at 3.40 eV, where its cross-section for each volume is 51 μm² per μm³ and ε is −1.6 + 4.2i for the polarisation that absorbs most. The sphere's plasmon needs ε₁ near −3.5 and a small ε₂.", "From 5.47 eV to 6.88 eV, ε₁ is negative for one polarisation and positive for another, and that is the widest of several such stretches. But to count as hyperbolic it has to be larger in size than ε₂ in both, and no such range is 0.05 eV wide. Within that stretch it comes nearest at 6.39 eV, where ε is 0.17 + 4.5i along a, −0.78 + 7.1i along b and 0.69 + 6.3i along c."]}, "run_times": {"this_property": ["r²SCAN single point with independent-particle optics (8 atoms, 324 k-points, 162-point k-mesh for the optics, 135 bands, k·p interpolation between the k-points): 1.9 min on 4 vCPUs (AMD EPYC)."]}}